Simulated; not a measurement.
{"formula": "ScNbO4", "space_group": "I4_1/a", "property": "band gap", "method": {"name": "HSE06, without phonons or spin–orbit coupling, but for the values that name the coupling", "program": "dft"}, "notes": ["HSE06's band edges were sought on its k-mesh, at points where the ground state's bands lie at or near their edges, and where its own levels pointed to a narrower gap. So a place that symmetry doesn't fix is usually taken from those bands, and is only rough.", "Coordinates of k are in the reciprocal axes of the conventional cell."], "values": {"band_gap_eV": 4.95, "gap_type": "indirect", "valence_top_at": "zone-boundary point k = (0, 0, 1)", "conduction_bottom_at": "near k = (0.55, 0.44, 0.03)", "least_direct_gap_eV": 5.23, "least_direct_gap_at": "near k = (0, 0, 0.78)", "band_gap_with_spin_orbit_eV": 4.95}, "measured": ["Measured on ScNbO4 (monoclinic wolframite-type, P2/c): band gap 4.8 eV (powder, UV-vis diffuse reflectance)."], "structure": {"origin_choice": 2, "cell": {"a": 4.997, "c": 10.503}, "sites": [["Sc", "4a", 0, 0.25, 0.125], ["Nb", "4b", 0, 0.25, 0.625], ["O", "16f", 0.2002, 0.0056, 0.2838]], "relaxed_in": "r²SCAN", "starting_structure": "a guess, made by putting other elements into another crystal's structure, and relaxing or resizing it with learned potentials"}, "ground_state": {"method": "r²SCAN", "program": "dft", "energy_above_hull_meV_per_atom": 30, "band_gap_eV": 3.84, "magnetic_order": "none"}, "notes_on_the_results": {"notes": ["Spin–orbit coupling doesn't change the gap in r²SCAN on this structure, and so is taken not to change HSE06's.", "The remaining notes are on the crystal's structure and ground state.", "The crystal lies 30 meV per atom above another structure of this formula, one from the Materials Project in space group P2/c."], "on_the_method": {"known_error": "In our tests on 35 oxides of early transition metals to which it gave over 4 eV, HSE06's gap was always wider than the measured one, mostly an edge of absorption, by 1.0 eV on average."}}, "run_times": {"this_property": ["HSE06 single point with band energies (12 atoms, 4×4×4 k-mesh, bands at 6 k-points): 20 s on 16 vCPUs (AMD EPYC).", "r²SCAN+SOC single point with band energies (12 atoms, 75 k-points, with a search for the band edges over many further k-points): 12 s on 16 vCPUs (AMD EPYC).", "Together these used 8.5 vCPU-minutes.", "Of these, the runs added for a study of the band edges with spin–orbit coupling (methods run: r²SCAN+SOC) used 3.2 vCPU-minutes.", "A calculation may also rest on runs that weren't added for it."]}}